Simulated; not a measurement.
{"property": "capture of carriers at a defect's level", "host": "4H-SiC", "formula": "SiC", "space_group": "P6_3mc", "defect": "Al on a site of Si next to Mg on a site of Si", "symbol": "Al_Si–Mg_Si", "level": "(-2/-3)", "lies_on": "the hexagonal site of Si and the quasi-cubic site of Si", "series": ["Capture at the levels of Al_Si–Mg_Si in 4H-SiC", "Capture at the (-2/-3) level of Al_Si in 4H-SiC, alone and with a neighbouring defect", "Capture at the (-2/-3) level of Mg_Si in 4H-SiC, alone and with a neighbouring defect"], "method": "Every value is calculated by DFT, and not measured, in our plane-wave PAW DFT code. Each is under its method's name: the screened hybrid HSE06; DD-r²SCAN, which is r²SCAN with a share of 1/ε∞ = 0.151 of unscreened exact exchange; the middle-range hybrid HISS; or plain r²SCAN, whose gap is too narrow. The cell has 160 sites, on r²SCAN's lattice, with a shifted 2×2×2 k-mesh and smooth cutoffs centred on 390 eV (HSE06, DD-r²SCAN, HISS and r²SCAN). Each charge's start came from a search of many sites, shapes and spins in r²SCAN and HSE06, on an earlier build. HSE06 relaxed those starts. To find two states that a downhill path joins, one charge's structure is then given the other charge and relaxed. Each method relaxed both states at those spins, and followed each along the line through the minima, with closed shells kept unpolarised. Lower electronic states were searched for at both minima's structures, and not at the other points. The points take a looser SCF tolerance than the default, which moved a test's energy by under 0.2 meV. Where the carrier leaves its orbital on the defect, the difference of the two curves is extended as a straight line. Levels have Kumagai and Oba's correction (Phys. Rev. B 89, 195205), and count from that method's own band edges. The ions beyond the cell are added, as a second vibration that a point charge displaces, to the relaxation energies, Huang–Rhys factors, light, barriers and cross-sections. Cross-sections follow Alkauskas, Yan and Van de Walle (Phys. Rev. B 90, 075202), on each method's anharmonic curves. All take HSE06's electron–phonon coupling with the bands within 26 meV of the edge, uncorrected for the cell's charge, and a point charge's Sommerfeld factor at HSE06's harmonic mean mass. That analysis is by our own code. There is no spin–orbit coupling, dispersion term, vibrational entropy or narrowing of the gap by vibrations.", "lab_check": {"result": "This kind missed most of the marks that were set before it was compared with measurements. Only its levels passed. The figures are HSE06's, mostly for Si, Ge and GaN, and no gate oxide or silicon nitride was checked.", "levels": "Passed in HSE06 and DD-r²SCAN, and missed in the other two. 55 of 57 were found, and missed by 0.13 eV on average (10% of the gap), and by up to 0.67. DD-r²SCAN's missed by 0.13, HISS's by 0.18 and r²SCAN's by 0.28. Differences within a host missed by 0.14 eV, which is 90% of their mean size, though those over 0.2 eV had the right sign in 93% of pairs. The only three in oxides (Ga₂O₃ and ZnO) were all about 0.4 eV too shallow (34 to 71% of their depth). HSE06's gaps of GaN and AlN are 8% too narrow, and the other hybrids' 5 to 16% too wide. Oxides' gaps may be further off.", "relaxation_energies": "Missed. 20 were too large by 0.17 eV on average (53% of the measured mean), as an offset and not a factor, and the other hybrids' were larger still. In GaN about 0.07 eV of that comes from how the measured ones are defined. Changes within a host were good to 28%, and those over 0.1 eV had the right sign in 96% of pairs. Ten phonon energies were 37% too low, largely as they leave out the ions beyond the cell.", "light": "Missed. All 16 energies were too low, by 0.45 eV on average (17%; DD-r²SCAN's missed by 12% and HISS's by 11%) and by up to 1.3 in ZnO, though changes over 0.2 eV within a host all had the right sign. Ten widths in GaN were within 11% on average, but their order was unreliable.", "cross_sections": "Missed badly. 30 of 44 got a value. The 16 that release under three times their relaxation energy were off by a median factor of 10, and by up to 10⁵. The other 14 were off by a median factor of about 6,000, and by up to 10¹⁰ or more, nearly all too low, as were all 7 at attractive centres.", "barriers": "Missed. The cross-sections' own had a value for only 11, which missed by 0.02 eV on average, or as much as their size. Of the 16 classical barriers on the curves, 8 were under 0.1 eV, and the rest were 0.12 to 2.3 eV. So a high barrier or a small cross-section here doesn't show that the real capture is slow."}, "known_error": "A random sample, of 69 levels of 25 defects, was repeated in HSE06 in a cell about twice as large, at one k-point. In gaps over 2 eV the levels moved by 0.3% of the gap on average, the relaxation energies by 1.5% of their mean and the barriers by 5% of theirs. In narrower gaps those were 1.3%, 7% and 27%, the last mostly in a few cases. Cross-sections typically moved under twofold, but at worst by over 10⁵ (in Ge). By the later, fuller set of those repeats, about one in nine distances between the minima, and one in seven Huang–Rhys factors, moved by 10% or more. Searching 26 crossings in all coordinates changed their barriers by about 20% of their mean, and lowered 5 by over 0.1 eV. In a small cell, VASP's HSE06 repeated 172 sums of the two relaxation energies to 0.3% of their mean in the wider gaps, and to 0.5% in the narrower. In one more it ended in another electronic state, and was 55% higher. A barrier that rests on an extended curve is rough. Searching 61 defects again, with three times the random moves, found a lower state at 7 of their 183 stable charges (4%).", "definitions": "Q is the mass-weighted distance along the straight line from the higher charge's minimum (x = 0) to the lower's (x = 1). A charge's relaxation energy is its energy at the other's structure above its own minimum. Its phonon energy is from the cell's curvature along Q about that minimum, and its Huang–Rhys factor counts the phonons in its relaxation. A barrier on the curves is the least classical energy at which the two states meet, with the carrier at its band's edge. Tunnelling or a crossing off the line can make a real activation energy far lower, and a repulsive centre's field adds to it. Marcus's is (released − λ)²/4λ, for the mean relaxation energy λ, where the two are within twofold. A capture is inverted if it releases more than the final charge's relaxation energy. Light's energies are vertical ones, between the level and that band's edge. They're given where they lie in the gap and both charges keep the carrier on the defect, and don't show that it glows. A width is at half height, for a Gaussian. It takes one vibration along the line for all those in the cell, and so is narrower than they would give wherever soft and stiff ones both take part. A cross-section is for direct capture by many phonons alone, into one final structure, and is the coefficient over √(3kT/m), with the density-of-states mass. It leaves out capture through excited or hydrogen-like states, other vibrations, Auger capture and light, so a real one can be far larger. The carrier is taken to be in its band, though many oxides trap holes by themselves. A host's atom between the sites, with an empty site beside it, has sometimes just swung aside by about 1 Å, with its bonds whole. A small v is a vacancy.", "notes_with_values_in_HSE06_unless_they_name_another_method": ["Some of these results are doubtful; see the notes after them."], "band_gap_eV": {"HSE06": 3.14, "DD-r²SCAN": 3.5, "HISS": 3.68, "r²SCAN": 2.61}, "level_above_valence_band_eV": {"HSE06": 1.86, "DD-r²SCAN": 2.03, "HISS": 2.18, "r²SCAN": 1.55}, "distance_between_the_minima_u½Å": {"HSE06": 0.8, "DD-r²SCAN": 0.82, "HISS": 0.87, "r²SCAN": 0.73}, "longest_move_of_an_atom_Å": {"HSE06": 0.07, "DD-r²SCAN": 0.08, "HISS": 0.08, "r²SCAN": 0.07}, "part_of_each_relaxation_energy_from_ions_beyond_the_cell_eV": 0.09, "states": [{"charge": -2, "net_spin_μB": 1, "structure_in_HSE06": "One Al lies on a 4-fold site of Si, with 4 C at 1.96 to 1.98 Å. One Mg lies on a 4-fold site of Si, with 4 C at 2.07 to 2.15 Å. Those two atoms are 3.09 Å apart.", "relaxation_energy_eV": {"HSE06": 0.37, "DD-r²SCAN": 0.4, "HISS": 0.47, "r²SCAN": 0.3}, "phonon_energy_meV": {"HSE06": 61, "DD-r²SCAN": 62, "HISS": 65, "r²SCAN": 59}, "Huang_Rhys_factor": {"HSE06": 5.4, "DD-r²SCAN": 5.7, "HISS": 6.7, "r²SCAN": 4.3}}, {"charge": -3, "net_spin_μB": 0, "structure_in_HSE06": "One Al lies on a 4-fold site of Si, with 4 C at 1.91 to 1.99 Å. One Mg lies on a 4-fold site of Si, with 4 C at 2.05 to 2.11 Å. Those two atoms are 3.05 Å apart.", "relaxation_energy_eV": {"HSE06": 0.42, "DD-r²SCAN": 0.45, "HISS": 0.51, "r²SCAN": 0.36}, "phonon_energy_meV": {"HSE06": 67, "DD-r²SCAN": 68, "HISS": 69, "r²SCAN": 66}, "Huang_Rhys_factor": {"HSE06": 5.7, "DD-r²SCAN": 6.0, "HISS": 6.8, "r²SCAN": 4.9}}], "electron_capture": {"reaction": "Al_Si–Mg_Si(-2) + e⁻ → Al_Si–Mg_Si(-3)", "centre": "repulsive", "energy_released_eV": {"HSE06": 1.28, "DD-r²SCAN": 1.47, "HISS": 1.5, "r²SCAN": 1.06}, "Marcus's_barrier_eV": {"HSE06": 0.49, "DD-r²SCAN": 0.65, "HISS": 0.52, "r²SCAN": 0.4}, "emitted_light_eV": {"HSE06": 0.86, "DD-r²SCAN": 1.03, "HISS": 0.99, "r²SCAN": 0.69}, "its_width_at_0_K_eV": {"HSE06": 0.43, "DD-r²SCAN": 0.44, "HISS": 0.47, "r²SCAN": 0.41}, "absorbed_light_that_frees_the_carrier_eV": {"HSE06": 1.65, "DD-r²SCAN": 1.87, "HISS": 1.97, "r²SCAN": 1.36}, "doubts_on_the_cross_section": "In HSE06 the capture releases over three times its relaxation energy, where one vibration gives far too little, and other routes usually take over.", "direct_multiphonon_cross_section_at_300_K_cm²": {"HSE06": 1.6e-22, "DD-r²SCAN": 2.2e-23, "HISS": 6.1e-23, "r²SCAN": 7e-22}, "its_range_among_the_hybrids_in_decades": 0.9, "in_HSE06": {"coupling_eV_per_u½Å": 0.012, "coupling_taken_at": "Al_Si–Mg_Si(-3)", "Sommerfeld_factor_at_300_K": 0.00034, "coefficient_at_300_K_cm³_per_s": 3.1e-15, "cross_section_cm²": {"150 K": 8.8e-24, "450 K": 9.3e-22}, "its_activation_energy_near_300_K_eV": 0.11}}, "hole_capture": {"reaction": "Al_Si–Mg_Si(-3) + h⁺ → Al_Si–Mg_Si(-2)", "centre": "attractive", "energy_released_eV": {"HSE06": 1.86, "DD-r²SCAN": 2.03, "HISS": 2.18, "r²SCAN": 1.55}, "barrier_rests_on_an_extended_curve_in": "HISS", "barrier_on_the_curves_eV": {"HSE06": "not found, as too few points count", "DD-r²SCAN": "not found, as too few points count", "r²SCAN": "not found, as too few points count"}, "Marcus's_barrier_eV": {"HSE06": 1.35, "DD-r²SCAN": 1.53, "HISS": 1.46, "r²SCAN": 1.11}, "emitted_light_eV": {"HSE06": 1.49, "DD-r²SCAN": 1.63, "HISS": 1.71, "r²SCAN": 1.25}, "its_width_at_0_K_eV": {"HSE06": 0.38, "DD-r²SCAN": 0.39, "HISS": 0.43, "r²SCAN": 0.33}, "absorbed_light_that_frees_the_carrier_eV": {"HSE06": 2.29, "DD-r²SCAN": 2.48, "HISS": 2.69, "r²SCAN": 1.91}, "doubts_on_the_cross_section": "An attractive centre often captures much faster through its hydrogen-like states.", "direct_multiphonon_cross_section_at_300_K_cm²": {"HISS": 9.9e-22}, "in_HSE06": {"coupling_eV_per_u½Å": 0.1, "coupling_taken_at": "Al_Si–Mg_Si(-2)", "Sommerfeld_factor_at_300_K": 40.0}}, "agreement_between_methods": {"the_level_lies": {"in the gap's upper half": "HSE06, DD-r²SCAN, HISS and r²SCAN"}, "the_electron's_capture_is": {"inverted": "HSE06, DD-r²SCAN, HISS and r²SCAN"}, "the_hole's_capture_is": {"inverted": "HSE06, DD-r²SCAN, HISS and r²SCAN"}, "range_of_λ_among_the_hybrids_as_percent_of_its_mean": 21}, "atoms_in_HSE06": {"orbital_that_takes_the_carrier": "By Löwdin's projections at x = 0.5 and one k-point, which can make like atoms differ, it has 54% on C1 (mostly p), 5% on C8 (mostly p) and 5% on C7 (mostly p), and 5% on the half of the atoms that is furthest from the defect.", "bonds_and_near_distances_that_change_most_Å_from_-2_to_-3": ["C1–Mg1 2.149 → 2.049", "C1–Al1 1.965 → 1.912", "Si2–C1 1.819 → 1.769", "Si1–C1 1.818 → 1.770", "Si1–C9 1.884 → 1.912", "C2–Al1 1.967 → 1.994"], "columns": "atom | place at x = 0, in Å from the defect's middle | move to x = 1, in Å | moments at x = 0 and 1, in μB | Bader charges likewise", "nearest_atoms": ["Al1 | 0.00 -0.90 -1.25 | 0.00 -0.02 0.05 | 0.04 0.00 | 2.37 2.37", "Mg1 | 0.00 0.90 1.25 | 0.00 -0.04 0.02 | 0.06 0.00 | 1.63 1.63", "C1 | 0.00 -1.17 0.69 | 0.00 0.07 0.01 | 0.47 0.00 | -2.45 -2.94", "C2 | 0.00 0.97 -1.86 | 0.00 -0.01 0.00 | 0.01 0.00 | -2.91 -2.92", "C3 | 1.62 -1.84 -1.88 | 0.00 0.00 -0.01 | 0.02 0.00 | -2.91 -2.92", "C4 | -1.62 -1.84 -1.88 | 0.00 0.00 -0.01 | 0.02 0.00 | -2.90 -2.92", "C5 | 1.72 1.84 0.59 | 0.00 0.01 0.00 | 0.01 0.00 | -2.89 -2.90", "C6 | -1.71 1.84 0.59 | 0.01 0.01 0.00 | 0.02 0.00 | -2.89 -2.90", "C7 | 0.00 0.84 3.35 | 0.00 0.03 0.03 | 0.04 0.00 | -2.86 -2.89", "Si1 | 1.57 -1.82 1.33 | -0.06 0.01 -0.04 | 0.04 0.00 | 2.87 2.88", "Si2 | -1.57 -1.83 1.33 | 0.06 0.02 -0.04 | 0.04 0.00 | 2.87 2.88", "C8 | 1.55 -3.59 0.68 | 0.01 -0.01 0.00 | 0.04 0.00 | -2.84 -2.88", "C9 | 1.56 -1.81 3.22 | -0.01 0.00 -0.01 | 0.00 0.00 | -2.87 -2.87"]}, "curves_in_HSE06": {"columns": "x | Q in u½Å | the cell's energy in eV above its own minimum, of Al_Si–Mg_Si(-2) | of Al_Si–Mg_Si(-3). Brackets mark a point that the curve leaves out, as one charge's electrons are changing their state there or before it, and a dash one that wasn't obtained.", "points": ["-3.04 | -2.44 | 2.586 | 4.727", "-2.21 | -1.77 | 1.392 | 3.114", "-1.44 | -1.15 | 0.597 | 1.863", "-0.70 | -0.56 | 0.141 | 0.932", "0.00 | 0.00 | 0.000 | 0.333", "0.25 | 0.20 | 0.018 | 0.189", "0.50 | 0.40 | 0.072 | 0.085", "0.75 | 0.60 | 0.162 | 0.021", "1.00 | 0.80 | 0.285 | 0.000", "1.64 | 1.32 | 0.748 | 0.145", "2.30 | 1.85 | (1.236) | 0.608", "2.96 | 2.37 | – | 1.408", "3.64 | 2.92 | – | 2.609"]}, "host_crystal": {"primitive_cell_Å": ["3.0779 0.0000 0.0000", "-1.5390 2.6655 0.0000", "0.0000 0.0000 10.0772"], "supercell_matrix": [[0, 4, 0], [2, -1, -1], [-5, -2, 0]], "nearest_image_Å": 12.3, "means_over_directions_in_r²SCAN": {"optical_permittivity": 6.64, "static_permittivity": 10.0, "mean_longitudinal_optical_phonon_meV": 121}, "masses_of_one_band_and_valley_in_HSE06": {"electron": {"density_of_states": 0.35, "harmonic_mean": 0.34}, "hole": {"density_of_states": 1.6, "harmonic_mean": 0.68}}}, "notes_on_the_results": {"notes_with_values_in_HSE06_unless_they_name_another_method": ["This Al_Si–Mg_Si(-3) lies 0.05 eV above the lowest that was found at that charge. The level between the two charges' lowest states is at 1.82 eV from the valence band's edge.", "In the search for starts this pair at -2 and -3 lay above its separated parts at every Fermi level, so there it isn't bound, and would last only while they can't move."]}, "run_times": ["HSE06 relaxation and search for lower electronic states in our DFT code, 3 runs (160 atoms): 21 to 24 s each on one H100.", "HSE06 in our DFT code: both charges' relaxations, the points of both curves, and the searches for lower electronic states (160 atoms): 177 s on one H100.", "HSE06 relaxation of the perfect supercell, and band edges in the primitive cell, in our DFT code (160 atoms): 12 s on one H200.", "HSE06 electron–phonon couplings with the band edges in our DFT code (160 atoms): 110 s on one H100.", "DD-r²SCAN in our DFT code: both charges' relaxations, the points of both curves, and the searches for lower electronic states (160 atoms): 277 s on one H100.", "DD-r²SCAN relaxation of the perfect supercell, and band edges in the primitive cell, in our DFT code (160 atoms): 15 s on one H100.", "HISS in our DFT code: both charges' relaxations, the points of both curves, and the searches for lower electronic states (160 atoms): 203 s on one H100.", "HISS relaxation of the perfect supercell, and band edges in the primitive cell, in our DFT code (160 atoms): 33 s on one H200.", "r²SCAN in our DFT code: both charges' relaxations, the points of both curves, and the searches for lower electronic states (160 atoms): 652 s on 32 vCPUs (Intel Xeon 6975P-C).", "r²SCAN relaxation of the perfect supercell, and band edges in the primitive cell, in our DFT code (160 atoms): 17 s on 32 vCPUs (AMD EPYC)."]}